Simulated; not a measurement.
{"formula": "Cu3Sb(PO4)4", "space_group": "Pm", "property": "relaxed structure and formation energy", "method": {"name": "r²SCAN", "program": "dft", "known_error": "On oxides and halides in our tests, it missed measured formation enthalpies by 0.07 eV per atom and volumes by 1% on average. Its competing phases and elements may have used any of our builds. Put on one zero, their energies agreed within 0.13 meV per atom in nine of ten, but about one magnetic run in fifty ended in another state."}, "notes": ["The values with spin–orbit coupling rest on a further run, with no atom moved and the spins started along c. All the others leave it out.", "The hull is built from a list of measured and predicted phases of these elements, in the same method. Most of those were relaxed by a learned potential and then loosely by DFT, which in a few left the potential's cell as it was.", "In our tests the cohesive energies of 22 transition metals missed by 0.4 eV per atom on average, and a compound carries its elements' errors in proportion.", "A label such as Cu1 counts that element's sites, in the structure's order.", "The formation energy is relative to fcc Cu, rhombohedral Sb, black P (measured enthalpies usually start from red P or else from white P, which lies higher) and O₂ molecules.", "Our list of phases has no other structure of this formula, so none was compared.", "Its gap is called direct or indirect in the zone of the magnetic cell, which is twice as large as the crystal's primitive cell and folds its bands.", "r²SCAN can choose the wrong magnetic order, or give one to a crystal that really has none."], "caution": "Some of these results are doubtful; see the notes after them.", "values": {"formation_energy_eV_per_atom": -1.73, "energy_above_hull_meV_per_atom": 81, "cohesive_energy_eV_per_atom": 4.78, "band_gap_eV": 0.3, "gap_is_direct": false, "least_direct_gap_eV": 0.31, "density_g_per_cm3": 4.24, "volume_Å3_per_atom": 11.3, "magnetic_order": "antiferromagnetic", "kind_of_order_is_decided_in_this_method": true, "net_moment_μB_per_formula_unit": 0.0, "formation_energy_with_spin_orbit_eV_per_atom": -1.728, "band_gap_with_spin_orbit_eV": 0.29, "dimensions_of_bonding": 3, "is_polar": true, "nearest_neighbours_Å": {"P–O": 1.47, "Cu–O": 1.86, "Sb–O": 1.93}, "neighbours": {"Cu1": "6 O at 1.90 to 2.12 Å [CuO₆ octahedron, uneven bonds, angles 69 to 113°]", "Cu2": "6 O (4 at 1.86 to 2.03 and 2 at 2.51 Å)", "Cu3": "6 O (4 at 1.89 to 2.03 and 2 at 2.29 Å) [CuO₆ octahedron, uneven bonds, angles 65 to 118°]", "Sb": "6 O at 1.93 to 2.08 Å [SbO₆ octahedron, angles 68 to 117°]", "P1, P2, P3 and P4": "4 O at 1.47 to 1.61 Å", "O1, O2, O3, O4, O6 and O8": "1 P at 1.47 to 1.54 Å and 1 Cu at 1.86 to 1.94 Å (P–O–Cu 125 to 138°)", "O5 and O7": "1 P at 1.54 to 1.61 Å and 1 Sb at 1.93 to 1.96 Å (P–O–Sb 127 to 145°)", "O9 and O11": "1 P at 1.53 to 1.56 Å and 2 Cu at 2.03 to 2.29 Å", "O10": "1 P at 1.58 Å, 1 Cu at 2.03 Å and 1 Sb at 2.08 Å", "O12": "1 P at 1.61 Å, 1 Sb at 1.98 Å (P–O–Sb 125°) and 1 Cu at 2.51 Å"}, "shortest_distances_of_other_pairs_Å": {"Cu–Sb": 3.72, "Cu–Cu": 3.73}, "lowest_mixture_of_other_formulas": [{"formula": "Cu2P2O7", "space_group": "C2/c", "share_of_atoms": 0.688, "formation_energy_eV_per_atom": -1.811, "structure_is_from": "the Materials Project"}, {"formula": "SbO(PO4)", "space_group": "C2/c", "share_of_atoms": 0.292, "formation_energy_eV_per_atom": -1.939, "structure_is_from": "the Materials Project"}, {"formula": "O2", "space_group": "C2/m", "share_of_atoms": 0.021, "formation_energy_eV_per_atom": -0.028, "structure_is_from": "the Materials Project"}], "energy_above_that_mixture_meV_per_atom": 81}, "structure": {"cell": {"a": 4.796, "b": 5.853, "c": 9.66, "beta": 91.62}, "sites": [["Cu", "1a", 0, 0, 0], ["Cu", "1a", 0.3223, 0, 0.518], ["Cu", "1b", 0.5251, 0.5, 0.9532], ["Sb", "1b", 0.8661, 0.5, 0.4404], ["P", "1a", 0.5413, 0, 0.822], ["P", "1a", 0.8269, 0, 0.3087], ["P", "1b", 0.0574, 0.5, 0.1279], ["P", "1b", 0.3059, 0.5, 0.6389], ["O", "1a", 0.1341, 0, 0.3453], ["O", "1a", 0.2289, 0, 0.8425], ["O", "1a", 0.5814, 0, 0.6646], ["O", "1a", 0.7576, 0, 0.1576], ["O", "1b", 0.1279, 0.5, 0.2923], ["O", "1b", 0.2814, 0.5, 0.7908], ["O", "1b", 0.6129, 0.5, 0.5963], ["O", "1b", 0.7414, 0.5, 0.1198], ["O", "2c", 0.1991, 0.2909, 0.066], ["O", "2c", 0.1379, 0.3029, 0.5615], ["O", "2c", 0.702, 0.2035, 0.8915], ["O", "2c", 0.6792, 0.2114, 0.3831]], "relaxed_in": "r²SCAN", "before_relaxation": {"source": "a calculated one from the Materials Project", "space_group": "Pm", "cell": {"a": 4.889, "b": 5.978, "c": 9.859, "beta": 91.21}, "sites": [["Cu", "1a", 0, 0, 0], ["Cu", "1a", 0.3781, 0, 0.5145], ["Cu", "1b", 0.5247, 0.5, 0.9529], ["Sb", "1b", 0.9227, 0.5, 0.445], ["P", "1a", 0.5402, 0, 0.8249], ["P", "1a", 0.8811, 0, 0.3177], ["P", "1b", 0.0481, 0.5, 0.1229], ["P", "1b", 0.3675, 0.5, 0.6366], ["O", "1a", 0.188, 0, 0.3428], ["O", "1a", 0.2292, 0, 0.8385], ["O", "1a", 0.6065, 0, 0.6717], ["O", "1a", 0.7888, 0, 0.1715], ["O", "1b", 0.143, 0.5, 0.2816], ["O", "1b", 0.3117, 0.5, 0.7855], ["O", "1b", 0.6789, 0.5, 0.608], ["O", "1b", 0.7347, 0.5, 0.1228], ["O", "2c", 0.1873, 0.2952, 0.0585], ["O", "2c", 0.2104, 0.3051, 0.5558], ["O", "2c", 0.6941, 0.1998, 0.8986], ["O", "2c", 0.7387, 0.2073, 0.396]]}}, "notes_on_the_results": {"notes": ["DFT reaches this structure both by itself and after a learned potential has taken the relaxation's first steps. No distortion of lower symmetry was looked for, except any that an order of spins or orbitals brings, so the crystal may be unstable against one.", "Through their 6 O, Cu1 and Cu3 each share an edge with 1 P, and corners with 4 Cu (Cu–O–Cu 128°) and 4 P. Through its 6 O, Cu2 shares an edge with 1 P, and corners with 4 Sb and 4 P. Through its 6 O, Sb shares an edge with 1 P, and corners with 4 Cu and 4 P. Through its 4 O, each P shares edges with 0 to 1 Cu and 0 to 1 Sb, and corners with 2 to 4 Cu and 0 to 2 Sb.", "In its magnetic order, a distortion strains the crystal by up to 0.4% and shifts atoms by up to 0.06 Å, which is averaged out in the structure that is given. Before that averaging, Cu3 has 6 O at 1.89 to 2.35 Å; Cu1 has 6 O at 1.90 to 2.14 Å; Cu2 has 6 O (4 at 1.86 to 2.03 and 2 at 2.48 to 2.53 Å).", "Spin–orbit coupling changes the gap by at most a third, and on average narrows the direct gaps by under a third of the least one, so the bands are taken not to be inverted by it. Its band edges weren't searched for again with spin–orbit coupling, so its gap with that may be too wide.", "Without a U, the gap in r²SCAN of a compound with moments on an open d shell can be several times too narrow."]}, "run_times": {"relaxation_and_ground_state": ["The learned potential PET-MAD, first guess at the structure, which DFT may not use (24 atoms): 24 s on 4 vCPUs (AMD EPYC).", "r²SCAN single point, 2 runs (24 atoms, 36 k-points, spin-polarised): 20 to 42 s each on 4 vCPUs (AMD EPYC).", "r²SCAN single point, 33 runs: from 11 s (24 atoms, 96 k-points, light settings) to 2.1 min (48 atoms, 168 k-points, spin-polarised) on 16 vCPUs (AMD EPYC), summing to 18 min.", "r²SCAN relaxation, 3 runs (spin-polarised): from 22 s (24 atoms, 48 k-points, 8 steps) to 1.7 min (24 atoms, 128 k-points, 10 steps) on 16 vCPUs (AMD EPYC), summing to 3.3 min.", "r²SCAN single point with band energies, 3 runs (48 atoms, spin-polarised): from 60 s (32 k-points, bands at 12 k-points) to 5.5 min (168 k-points, bands at 154 k-points) on 16 vCPUs (AMD EPYC), summing to 9.7 min.", "r²SCAN+SOC single point with band energies (48 atoms, 32 k-points, bands at 12 k-points): 3.2 min on 16 vCPUs (AMD EPYC).", "Together these used 9.3 vCPU-hours."]}}